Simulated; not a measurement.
{"material": "Ruddlesden–Popper Sr₅Ti₄O₁₃ with 2 Sn for Ti in 2 formula units, in the lowest arrangement found, stress-free", "wanted": "its permittivity, soft modes and gap, as a capacitor's dielectric", "series": ["Ruddlesden–Popper Sr₅Ti₄O₁₃ with 2 M for Ti in 2 formula units, in the lowest arrangement found, stress-free: M changes", "Ruddlesden–Popper Sr₅Ti₄O₁₃ with n times 1 Sn for Ti, in the lowest arrangement found, stress-free: the share changes"], "method": "Plane-wave PAW DFT in VASP 6.6.1 (a patched build, r10), at 0 K and without spin, in a neutral periodic cell, Sr₁₀Ti₆Sn₂O₂₆. It has a cutoff of 600 eV, mostly the GW potentials, a correction for Pulay stress, and 16 k-points, moved a quarter of a step off Γ. The learned potential PET-MAD relaxed all 10 distinct arrangements of the added and missing atoms. It then searched for distortions from 214 shaken starts, and PBEsol relaxed its lowest 6 minima and went on from the lowest. The arrangements had two searches, of which the second and longer favoured symmetric ones, and replaced the first only if PBEsol put it 3 meV per formula unit lower. As the cell repeats, its added Sn atoms form endless sheets of sites under 4 Å apart. Each functional relaxed the atoms and the lattice itself, and went on downhill wherever a vibration at Γ was unstable, alone or with a strain, whose stiffness was taken from the learned potential. So only distortions with this cell's period were tried. Force constants are by central differences: along all 129 directions in PBEsol, and along the soft and polar ones (31 in r²SCAN+rVV10 and 30 in the LDA) in the others, with PBEsol's between the rest. Optical permittivities and Born charges are by perturbation theory, which VASP doesn't have for meta-GGAs. So each permittivity that is labelled r²SCAN+rVV10 has that functional's structure and forces, but PBEsol's optical part and Born charges on that structure. For fields of 1 MV/cm, the atoms are relaxed at fixed strain under the field's forces on their zero-field Born charges, with the symmetry that the field leaves. Gaps are on a finer mesh through Γ. A hybrid's is for the r²SCAN+rVV10 structure, as PBEsol's gap there plus the hybrid's change from it on a coarse mesh. The dielectric-dependent hybrid is PBE0 with its share of exact exchange set to 1 over PBEsol's mean optical permittivity there.", "definitions": "Permittivities are relative and at fixed strain, for one domain with classical ions at 0 K, and have no part from moving walls, hopping defects or carriers. a, b and c are the conventional axes of the ideal Ruddlesden–Popper structure, as this cell deforms them. Where it shears them, values along a, b and c are along the three perpendicular directions that lie nearest to them. A mean is a third of the trace. A numerical range is for every force constant being 0.1 eV/Å² stiffer or softer, and a permittivity is given as over a value where a direction that carries a dipole is too flat to resolve. The permittivity between two fields is the change in electric displacement over the change in field, each applied to the relaxed cell. An axis's soft mode is the lowest transverse vibration that gives at least a tenth of the ions' permittivity along it, or else the one that gives most. Where several give about a tenth, a slight change in the forces can change which that is. A negative frequency is an imaginary one. A polar distortion is one that allows a polarisation which the ions on their ideal sites wouldn't, and may be only a dopant's off-centring. Shifts are from the nearest ideal sites, less the anions' mean shift. Their polarisation has no part from the electrons, and includes that of the atoms that move around a dopant or vacancy, which isn't ferroelectricity. Space groups hold within 0.012 Å, and coordinations are Hoppe's effective ones. A cell's framework is the bonds of the cations on Ti's sites, up to 1.3 times each one's mean length. The cell counts as its phase while it keeps most of the ideal framework's bonds, gains few others, and keeps roughly its shape, so it may be tilted, distorted, or rebuilt around a dopant.", "known_errors": ["Against measurements, where the first method is judged by marks that were set beforehand. In these checks alone, a cell with any polar distortion counts as having a 1/ε of 0, since none of the measured crystals is ferroelectric.", "1/ε of titanates and KTaO₃ at room temperature, in r²SCAN+rVV10, PBEsol and the LDA: 5 values are off by a mean 46%, 61% and 32%, or with signs −43%, −61% and −12% (mark 20%). That misses. Scored again afterwards, with each polar cell's own permittivity: 5 values are off by a mean 36%, 42% and 32%, or with signs −33%, −41% and −12%.", "1/ε of rutile, titanates and BaZrO₃ under 50 K, in r²SCAN+rVV10, PBEsol and the LDA: 6 values are off by a mean 32%, 49% and 31%, or with signs −27%, −49% and −2.7% (mark 20%). That misses.", "1/ε between undoped oxides or their axes, in r²SCAN+rVV10, PBEsol and the LDA: 20 changes are off by 23%, 24% and 26% of their mean size (mark 50%); the sign is right in 20, 20 and 20 of 20 (mark 80%). That passes. Scored again afterwards, with each polar cell's own permittivity: 20 changes are off by 24%, 26% and 26% of their mean size; the sign is right in 20, 19 and 20 of 20.", "1/ε with doping or alloying, in rutile, perovskites and MgO, where Al in rutile has only a sign, in r²SCAN+rVV10, PBEsol and the LDA: 7 changes are off by 132%, 122% and 136% of their mean size (mark 50%); the sign is right in 8, 5 and 7 of 10 (mark 80%). That misses. Scored again afterwards, with each polar cell's own permittivity: 7 changes are off by 62%, 72% and 63% of their mean size; the sign is right in 8, 6 and 7 of 10.", "Whether a crystal, alloy or strained film is ferroelectric when cold, in r²SCAN+rVV10, PBEsol and the LDA: it's right in 17, 15 and 17 of 19 (mark 80%). That passes.", "SrTiO₃'s permittivity between ±1 MV/cm at room temperature, from a fit that is probably extrapolated, and which of two directions in rutile a field lowers more, in r²SCAN+rVV10, PBEsol and the LDA: 1 value is off by 39%, 54% and 17%, or with signs 39%, 54% and 17% (mark 30%); the sign is right in 1, 1 and 1 of 1 (mark 100%). That misses.", "Undoped oxides' soft modes at room temperature, in r²SCAN+rVV10, PBEsol and the LDA: 11 values are off by a mean 17%, 27% and 15%, or with signs −14%, −27% and −9% (mark 15%). That misses.", "Undoped oxides' lattice constants at room temperature, in r²SCAN+rVV10, PBEsol and the LDA: 12 values are off by a mean 0.2%, 0.3% and 1.2%, or with signs −0.2%, −0.3% and −1.2% (mark 0.5%). That passes.", "Undoped oxides' optical permittivity, which for the first method is PBEsol's on its structure, in r²SCAN+rVV10, PBEsol and the LDA: 7 values are off by a mean 15%, 16% and 15%, or with signs 15%, 16% and 15% (mark 10%). That misses.", "Undoped oxides' gaps, mostly optical ones, in HSE06, the dielectric-dependent hybrid, r²SCAN+rVV10, PBEsol and the LDA: 18 values are off by a mean 8%, 6%, 29%, 42% and 40%, or with signs −2.6%, 3.0%, −29%, −42% and −40% (mark 10%); 11 changes are off by 38%, 20%, 38%, 48% and 43% of their mean size (mark 50%); the sign is right in 10, 11, 10, 9 and 10 of 11 (mark 80%). That passes.", "A ferroelectric cell's permittivity is that of one frozen domain. So a dopant or strain that makes it more polar can lower it here, and yet raise it at room temperature, by bringing the Curie point nearer. No such permittivity has a check against measurements.", "A finer k-mesh moved a soft mode's force constant by up to 0.1 eV/Å² in rutile, anatase and SrTiO₃, which is about 3% of a permittivity of 100, and 30% of one of 1,000. Equivalent axes can differ by as much. Four cases were repeated whole on finer meshes, which moved their gaps by under 1%.", "In the first 63 repeats in Quantum ESPRESSO, with other potentials, PBEsol's 1/ε differed by a median 3%. Soft crystals differed more: KTaO₃'s permittivity was about 330 here and 2,500 there, and BaO's 109 and 75.", "A doped cell is one arrangement, and not an average over them. So the arrangement, and the cell's shape, can decide the sign of a change, and of a trend with the share.", "The learned potential slightly favours polar forms. Of the first 135 cells that were searched again from another seed, two ended lower, by 1 and 4 meV per formula unit. "], "doubts": ["Some of these results are doubtful; see the notes after them."], "principal_static_permittivities": {"PBEsol": [28.2, 131, 153], "LDA": [26.1, 148, 150]}, "its_share_of_the_ions'_permittivity": {"PBEsol": [0.11, 0.11, 0.1], "LDA": [0.11, 0.11, 0.19]}, "the_cell's_lowest_and_highest_optical_vibration_per_cm": {"PBEsol": [44, 801]}, "gap_eV": {"PBEsol": 1.95, "LDA": 1.91, "HSE06": 3.41, "dielectric-dependent hybrid": 3.57}, "dielectric-dependent_hybrid's_share_of_exact_exchange": 0.188, "space_group": {"r²SCAN+rVV10": "Aea2, barely polar", "PBEsol": "Cc, with a polar distortion", "LDA": "Cc, with a polar distortion"}, "a_b_c_A": {"PBEsol": [3.918, 3.918, 36.19], "LDA": [3.877, 3.877, 35.892]}, "angles_deg": {"PBEsol": [89.9, 90.1, 90.0], "LDA": [89.9, 90.1, 89.9]}, "volume_per_formula_unit_A3": {"PBEsol": 277.79, "LDA": 269.8}, "polarisation_of_the_ions'_shifts_by_formal_charges_uC_per_cm2": {"PBEsol": 3.3, "LDA": 1.3}, "notes_on_the_results": {"doubts": ["In r²SCAN+rVV10 a vibration that carries a dipole is so soft that the static permittivity along b (the most polarisable axis in PBEsol) is uncertain by more than 20%.", "The functionals differ more than twofold on the static permittivity along b (the most polarisable axis in PBEsol).", "The cell has a polar distortion in PBEsol and the LDA but not in r²SCAN+rVV10, so their static permittivities may lie on opposite sides of a polar instability.", "In PBEsol a field of 1 MV/cm seems to switch the cell to another polarisation or form, which may even lie slightly lower, so the permittivity between the fields includes that jump, and may not be reversible.", "In PBEsol and the LDA the cell is polar, so its permittivity may be a frozen ferroelectric's, and far from that at room temperature.", "In r²SCAN+rVV10 a vibration is so flat that the space group, and the directions of any tilts or polarisation, aren't settled."]}, "run_times": ["a search with the learned potential PET-MAD (44 atoms): 344 s on 16 vCPUs (AMD EPYC).", "a search with the learned potential PET-MAD (44 atoms): 462 s on 32 vCPUs (AMD EPYC).", "PBEsol relaxation in VASP, 7 runs (44 atoms): 911 to 1,513 s each on 32 vCPUs (AMD EPYC, Intel Xeon).", "PBEsol forces on displaced atoms in VASP, 23 runs (44 atoms): 957 to 2,941 s each on 32 vCPUs (AMD EPYC, Intel Xeon).", "r²SCAN+rVV10 relaxation in VASP, 3 runs (44 atoms): 3,655 to 3,851 s each on 32 vCPUs (AMD EPYC, Intel Xeon).", "PBEsol permittivity and Born charges by perturbation theory in VASP, 2 runs (44 atoms): 7,153 to 11,885 s each on 32 vCPUs (AMD EPYC).", "r²SCAN+rVV10 forces on displaced atoms in VASP, 17 runs (44 atoms): 988 to 2,707 s each on 32 vCPUs (AMD EPYC, Intel Xeon).", "r²SCAN+rVV10 relaxation under constant forces in VASP, 3 runs (44 atoms): 1,861 to 3,846 s each on 32 vCPUs (AMD EPYC, Intel Xeon).", "r²SCAN+rVV10 levels on a fine mesh in VASP (44 atoms): 690 s on 32 vCPUs (AMD EPYC).", "PBEsol relaxation under constant forces in VASP, 3 runs (44 atoms): 960 to 1,243 s each on 32 vCPUs (Intel Xeon).", "PBEsol levels on a fine mesh in VASP, 2 runs (44 atoms): 568 to 600 s each on 32 vCPUs (AMD EPYC).", "LDA relaxation in VASP, 2 runs (44 atoms): 707 to 1,286 s each on 32 vCPUs (AMD EPYC).", "LDA forces on displaced atoms in VASP, 7 runs (44 atoms): 1,152 to 2,559 s each on 32 vCPUs (AMD EPYC, Intel Xeon).", "LDA permittivity and Born charges by perturbation theory in VASP (44 atoms): 6,330 s on 32 vCPUs (AMD EPYC).", "LDA relaxation under constant forces in VASP, 3 runs (44 atoms): 935 to 1,241 s each on 32 vCPUs (Intel Xeon).", "LDA levels on a fine mesh in VASP (44 atoms): 276 s on 32 vCPUs (Intel Xeon).", "HSE06 single point in VASP (44 atoms): 2,666 s on 32 vCPUs (AMD EPYC).", "dielectric-dependent hybrid single point in VASP (44 atoms): 2,564 s on 32 vCPUs (Intel Xeon)."]}